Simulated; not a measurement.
{"material": "amorphous Si₃₆Al₃₄Sc₂₃Mg₇ oxynitride with 13% N", "family": "silicate, aluminate and oxynitride glasses", "design": {"Al": 34, "Mg": 7, "Sr": 0, "La": 0, "Y": 0, "Sc": 23, "Ta": 0, "Ti": 0, "nitrogen": 13}, "nominal_atomic_percent": {"Si": 14.15, "Al": 13.36, "Sc": 9.04, "Mg": 2.75, "O": 52.81, "N": 7.89}, "method": "A learned potential (a NEP fitted to r²SCAN) cooled 16 melts of about 400 atoms from 3673 K at 7 K/ps in LAMMPS. Anions were kept from pairing in the melts, and any percentage of N in the name is of the anions. The densities and neighbours are the potential's, at 300 K, over the 16 that stayed amorphous. The mean coordination counts the anions around a cation, which lie within 2.4 Å of Al, 2.7 Å of Mg, 2.75 Å of Sc and 2.1 Å of Si, or 0.1 Å more for nitrogen. The neighbours are counted in the same way. The rest are means over small cells, which the potential quenched faster. r²SCAN in the DFT code relaxed the atoms without spin, in a cell whose volume the potential had set, and HSE06 was run on the result. A gap lies between a cell's highest filled and lowest empty levels at Γ, so tail and defect states count. The formation energy is from the elements' crystals and O₂ and N₂ molecules, with no correction. The quench is many orders of magnitude faster than any real melt's, and the glass has no hydrogen or pores, so a deposited film may be denser or lighter. This composition may crystallise, unmix or lose nitrogen when it is really melted.", "check_against_measurements": {"summary": "This method's density was compared with 56 measurements on bulk silicate, aluminate and oxynitride glasses, of which 23 were new after the potential's last refit. It was 4% low on average and 11% low at worst, in the only glass with Ta, and a change between two glasses was off by 3.7% (root mean square). Only one glass had Ti, and every one with nitrogen also had Mg, Sr, Sc, Y or La. The number density is the same quantity over the known mean mass, so it has the same errors. No deposited film was compared, and nor was any gap, formation energy or coordination number.", "properties": {"density": {"bar": "met", "least_change_taken_as_resolved": "8%"}, "number density": {"bar": "met", "least_change_taken_as_resolved": "8%"}}}, "density_g_per_cm3": {"mean": 2.952, "standard_error": 0.006}, "atoms_per_nm3": {"mean": 81.305, "standard_error": 0.152}, "mean_coordination": {"mean": 4.572, "standard_error": 0.009}, "formation_energy_ev_per_atom": {"mean": -2.89, "standard_error": 0.01}, "r2scan_gap_ev": {"mean": 3.415, "standard_error": 0.137}, "hse06_gap_ev": {"mean": 4.501, "standard_error": 0.12}, "each_glass_density_g_per_cm3": [2.941, 2.953, 2.919, 2.935, 2.976, 2.94, 2.963, 2.958, 2.925, 2.97, 2.927, 2.973, 2.989, 2.983, 2.924, 2.958], "neighbours": {"Al": {"O": {"number": 3.779, "distance_angstrom": 1.812}, "N": {"number": 0.516, "distance_angstrom": 1.895}}, "Mg": {"O": {"number": 4.381, "distance_angstrom": 2.114}, "N": {"number": 0.528, "distance_angstrom": 2.216}}, "Sc": {"O": {"number": 5.142, "distance_angstrom": 2.173}, "N": {"number": 0.619, "distance_angstrom": 2.262}}, "Si": {"O": {"number": 3.067, "distance_angstrom": 1.645}, "N": {"number": 0.941, "distance_angstrom": 1.713}}}, "small_cells": {"asked": 6, "relaxed": 6, "with_hse06": 6, "whose_relaxation_ended_early": 0, "with_crystalline_order": 0}, "run_times": ["a learned potential's quench at 7 K/ps in LAMMPS, 4 melts to a run, 4 runs (397 to 402 atoms): 4,326 to 4,376 s each on 4 vCPUs (AMD EPYC).", "a learned potential's quench of 6 small cells in LAMMPS (79 atoms): 222 s on 4 vCPUs (AMD EPYC).", "r²SCAN relaxation, 6 runs (79 to 81 atoms): 34 to 106 s each on 16 vCPUs (AMD EPYC, Intel Xeon).", "r²SCAN single point, 6 runs (79 to 81 atoms): 6 to 19 s each on 16 vCPUs (AMD EPYC, Intel Xeon).", "HSE06 single point, 6 runs (79 to 81 atoms): 14 to 18 s each on 16 vCPUs (AMD EPYC, Intel Xeon)."]}